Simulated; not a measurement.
{"formula": "Hf3CoIrCuAl3", "space_group": "P-6", "property": "relaxed structure and formation energy", "method": {"name": "r²SCAN", "program": "dft", "known_error": "On magnetic metals in our tests, it missed measured formation enthalpies by 0.08 eV per atom and volumes by 2% on average. Its competing phases and elements may have used any of our builds. Put on one zero, their energies agreed within 0.13 meV per atom in nine of ten, but about one magnetic run in fifty ended in another state."}, "notes": ["A learned potential took the relaxation's first steps, and DFT finished it. No distortion of lower symmetry was looked for, except any that an order of spins or orbitals brings, so the crystal may be unstable against one.", "The values with spin–orbit coupling rest on a further run, with no atom moved and the spins started along c. All the others leave it out.", "The hull is built from a list of measured and predicted phases of these elements, in the same method. Most of those were relaxed by a learned potential and then loosely by DFT, which in a few left the potential's cell as it was.", "In our tests the cohesive energies of 22 transition metals missed by 0.4 eV per atom on average, and a compound carries its elements' errors in proportion.", "The states at the Fermi level are averaged over about 0.1 eV.", "Our list of phases has no other structure of this formula, so none was compared.", "r²SCAN puts the magnetic metals Cr, Fe and Co too low in energy beside many of their compounds, so one that has been made can seem unstable, most of all where that element is among its competing phases. In our tests, the formation energies of CoSb, Co₂P, Zr₂Co, HfCo₂, FeGe, FeSi and Cr₃Si lay about 0.1 to 0.2 eV per atom above measured ones, but those of Pt's alloys with Cr or Fe (CrPt₃, FePt, FePt₃ and Fe₃Pt) lay about as far below.", "r²SCAN can give a metal moments that are too large, or that the real one lacks, and can choose the wrong order."], "caution": "Some of these results are doubtful; see the notes after them.", "values": {"formation_energy_eV_per_atom": -0.666, "energy_above_hull_meV_per_atom": 3, "cohesive_energy_eV_per_atom": 5.73, "band_gap_eV": 0.0, "states_at_fermi_level_per_eV_per_atom": 0.21, "unenhanced_sommerfeld_coefficient_mJ_per_K2_per_mol_of_atoms": 0.5, "density_g_per_cm3": 10.66, "volume_Å3_per_atom": 16.11, "magnetic_order": "ferromagnetic", "kind_of_order_is_decided_in_this_method": false, "net_moment_μB_per_formula_unit": 0.47, "formation_energy_with_spin_orbit_eV_per_atom": -0.669, "band_gap_with_spin_orbit_eV": 0.0, "states_at_fermi_level_with_spin_orbit_per_eV_per_atom": 0.21, "dimensions_of_bonding": 3, "is_polar": false, "nearest_neighbours_Å": {"Cu–Al": 2.47, "Hf–Co": 2.67, "Ir–Al": 2.68}, "neighbours": {"Hf": "2 Co at 2.67 Å, 2 Ir at 2.78 Å, 1 Cu at 2.87 Å, 6 Al (2 at 2.92, 2 at 2.97 and 2 at 3.05 Å) and 2 Hf at 3.31 Å", "Co": "6 Hf at 2.67 Å and 3 Al at 2.68 Å", "Ir": "3 Al at 2.68 Å, 6 Hf at 2.78 Å and 2 Ir at 3.31 Å", "Cu": "6 Al at 2.47 Å and 3 Hf at 2.87 Å", "Al": "2 Cu at 2.47 Å, 1 Ir at 2.68 Å, 1 Co at 2.68 Å and 6 Hf (2 at 2.92, 2 at 2.97 and 2 at 3.05 Å)"}, "shortest_distances_of_other_pairs_Å": {"Al–Al": 3.19, "Co–Co": 3.31, "Cu–Cu": 3.31}, "lowest_mixture_of_other_formulas": [{"formula": "Hf3CoCu2Al3", "space_group": "P-62m", "share_of_atoms": 0.5, "formation_energy_eV_per_atom": -0.483, "structure_is_by_analogy": true}, {"formula": "HfIrAl", "space_group": "Pnma", "share_of_atoms": 0.317, "formation_energy_eV_per_atom": -1.016, "structure_is_from": "OQMD"}, {"formula": "Co2HfAl", "space_group": "Fm-3m", "share_of_atoms": 0.111, "formation_energy_eV_per_atom": -0.554, "structure_is_from": "the Materials Project"}, {"formula": "Hf4Al3", "space_group": "P6/mmm", "share_of_atoms": 0.039, "formation_energy_eV_per_atom": -0.446, "structure_is_from": "the Materials Project"}, {"formula": "Hf2IrAl3", "space_group": "P6_3/mmc", "share_of_atoms": 0.033, "formation_energy_eV_per_atom": -0.787, "structure_is_from": "Alexandria"}], "energy_above_that_mixture_meV_per_atom": 3}, "structure": {"cell": {"a": 7.116, "c": 3.306}, "sites": [["Hf", "3j", 0.0637, 0.3219, 0], ["Co", "1b", 0, 0, 0.5], ["Ir", "1d", "1/3", "2/3", 0.5], ["Cu", "1e", "2/3", "1/3", 0], ["Al", "3k", 0.408, 0.3335, 0.5]], "relaxed_in": "r²SCAN", "before_relaxation": {"source": "a calculated one from the Open Quantum Materials Database", "space_group": "P-6", "cell": {"a": 7.075, "c": 3.377}, "sites": [["Hf", "3j", 0.0672, 0.3211, 0], ["Co", "1b", 0, 0, 0.5], ["Ir", "1d", "1/3", "2/3", 0.5], ["Cu", "1e", "2/3", "1/3", 0], ["Al", "3k", 0.4088, 0.3327, 0.5]]}}, "notes_on_the_results": {"notes": ["The formation energy is relative to hcp Hf, ferromagnetic fcc Co (lower in r²SCAN than its usual form), fcc Ir, fcc Cu and fcc Al.", "The magnetic order is undecided, since the lowest states are too close to rank with confidence.", "Its electrons could fill whole bands, but these overlap the next by at least 1.62 eV."]}, "run_times": {"relaxation_and_ground_state": ["The learned potential PET-OMat, first guess at the structure, which DFT may not use (9 atoms): 13 s on 4 vCPUs (Intel Xeon).", "r²SCAN single point, 6 runs (9 atoms): from 15 s (275 k-points, light settings) to 41 s (396 k-points, spin-polarised, light settings) on 4 vCPUs (AMD EPYC), summing to 2.8 min.", "r²SCAN single point, 8 runs (spin-polarised): from 13 s (9 atoms, 576 k-points, light settings) to 3.5 min (36 atoms, 144 k-points, light settings) on 16 vCPUs (AMD EPYC), summing to 8.7 min.", "r²SCAN relaxation, 5 runs (spin-polarised): from 21 s (9 atoms, 297 k-points, 5 steps) to 3.3 min (36 atoms, 192 k-points, 6 steps) on 16 vCPUs (AMD EPYC), summing to 8.5 min.", "r²SCAN single point, 2 runs (18 atoms, spin-polarised, light settings): 85 s (150 k-points) and 4.9 min (216 k-points) on 16 vCPUs (AMD EPYC).", "r²SCAN single point with band energies (9 atoms, 768 k-points, bands at 181 k-points, spin-polarised): 29 s on 16 vCPUs (AMD EPYC).", "r²SCAN single point with density of states (9 atoms, 144 k-points, 1,152-point k-mesh for the density of states, spin-polarised): 17 s on 16 vCPUs (AMD EPYC).", "r²SCAN+SOC single point with density of states (9 atoms, 144 k-points, 1,152-point k-mesh for the density of states): 52 s on 16 vCPUs (AMD EPYC).", "Together these used 6.9 vCPU-hours."]}}